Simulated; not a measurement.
{"formula": "Hf2Rh2BiSb", "space_group": "Pm", "property": "electric field gradients and quadrupole couplings", "method": {"name": "r²SCAN", "program": "dft", "known_error": "In our tests on 74 crystals, 83 quadrupole couplings of various elements lay typically 10% from the measured ones, and within 25% four times in five, though small ones can be far off."}, "notes": ["The gradients are for atoms at rest. Vzz is the tensor's principal value of largest size. A coupling is the size of eQVzz/h, for the isotope's tabulated quadrupole moment Q (Stone, IAEA, INDC(NDS)-0833, 2021, and for Bi arXiv:2503.19488). A site's number counts its element's sites in the structure's order. The gradients are calculated with harder PAW data than usual, which can change the gradients at elements other than Bi by about a tenth.", "Spin–orbit coupling is left out, which can move the gradients at and beside Hf, Bi and Sb. In our tests it moved some heavy elements' by next to nothing, and Bi's in Bi₂Se₃ by over half."], "caution": "Some of these results are doubtful; see the notes after them.", "structure": {"cell": {"a": 10.949, "b": 4.468, "c": 10.958, "beta": 109.5}, "sites": [["Hf", "1a", 0, 0, 0], ["Hf", "1a", 0.2468, 0, 0.751], ["Hf", "1a", 0.4976, 0, 0.4944], ["Hf", "1a", 0.7496, 0, 0.2485], ["Hf", "1b", 0.1235, 0.5, 0.37], ["Hf", "1b", 0.3721, 0.5, 0.124], ["Hf", "1b", 0.6257, 0.5, 0.8756], ["Hf", "1b", 0.8727, 0.5, 0.6235], ["Rh", "1a", 0.2449, 0, 0.9994], ["Rh", "1a", 0.4989, 0, 0.749], ["Rh", "1a", 0.7439, 0, 0.4939], ["Rh", "1a", 1.0001, 0, 0.2451], ["Rh", "1b", 0.1222, 0.5, 0.6282], ["Rh", "1b", 0.3725, 0.5, 0.3676], ["Rh", "1b", 0.6284, 0.5, 0.1277], ["Rh", "1b", 0.8774, 0.5, 0.8776], ["Bi", "1a", 0.4984, 0, 0.9996], ["Bi", "1a", 0.7489, 0, 0.7482], ["Bi", "1a", 0.9984, 0, 0.4976], ["Bi", "1b", 0.3727, 0.5, 0.6222], ["Sb", "1a", 0.2485, 0, 0.2478], ["Sb", "1b", 0.1233, 0.5, 0.8747], ["Sb", "1b", 0.6232, 0.5, 0.3725], ["Sb", "1b", 0.8745, 0.5, 0.1239]], "relaxed_in": "r²SCAN", "starting_structure": "a calculated one from the Open Quantum Materials Database"}, "values": {"sites": {"Hf1": {"Vzz_1e21_V_per_m2": 1.33, "asymmetry": 0.09, "isotope": "177Hf", "quadrupole_coupling_size_MHz": 108, "highest_NQR_line_MHz": 23.2}, "Hf2": {"Vzz_1e21_V_per_m2": 1.45, "asymmetry": 0.42, "isotope": "177Hf", "quadrupole_coupling_size_MHz": 118, "highest_NQR_line_MHz": 24.8}, "Hf3": {"Vzz_1e21_V_per_m2": -0.8, "asymmetry": 0.06, "isotope": "177Hf", "quadrupole_coupling_size_MHz": 64.9, "highest_NQR_line_MHz": 13.9}, "Hf4": {"Vzz_1e21_V_per_m2": 2.5, "asymmetry": 0.45, "isotope": "177Hf", "quadrupole_coupling_size_MHz": 204, "highest_NQR_line_MHz": 42.7}, "Hf5": {"Vzz_1e21_V_per_m2": 1.45, "asymmetry": 0.02, "isotope": "177Hf", "quadrupole_coupling_size_MHz": 118, "highest_NQR_line_MHz": 25.4}, "Hf6": {"Vzz_1e21_V_per_m2": -1.58, "asymmetry": 0.15, "isotope": "177Hf", "quadrupole_coupling_size_MHz": 129, "highest_NQR_line_MHz": 27.5}, "Hf7": {"Vzz_1e21_V_per_m2": -1.02, "asymmetry": 0.51, "isotope": "177Hf", "quadrupole_coupling_size_MHz": 83.4, "highest_NQR_line_MHz": 17.4}, "Hf8": {"Vzz_1e21_V_per_m2": -2.27, "asymmetry": 0.48, "isotope": "177Hf", "quadrupole_coupling_size_MHz": 185, "highest_NQR_line_MHz": 38.8}, "Rh1": {"Vzz_1e21_V_per_m2": 1.8, "asymmetry": 0.06}, "Rh2": {"Vzz_1e21_V_per_m2": 0.41, "asymmetry": 0.12}, "Rh3": {"Vzz_1e21_V_per_m2": -2.08, "asymmetry": 0.97}, "Rh4": {"Vzz_1e21_V_per_m2": 1.7, "asymmetry": 0.04}, "Rh5": {"Vzz_1e21_V_per_m2": -1.68, "asymmetry": 0.09}, "Rh6": {"Vzz_1e21_V_per_m2": 1.73, "asymmetry": 0.02}, "Rh7": {"Vzz_1e21_V_per_m2": -2.0, "asymmetry": 0.99}, "Rh8": {"Vzz_1e21_V_per_m2": -1.89, "asymmetry": 0.98}, "Bi1": {"Vzz_1e21_V_per_m2": -1.17, "asymmetry": 0.31, "Vzz_axis": "at 13° to its shortest bond (to Rh)", "isotope": "209Bi", "quadrupole_coupling_size_MHz": 12.0, "highest_NQR_line_MHz": 1.98}, "Bi2": {"Vzz_1e21_V_per_m2": 2.5, "asymmetry": 0.9, "Vzz_axis": "at 78° to its shortest bond (to Rh)", "isotope": "209Bi", "quadrupole_coupling_size_MHz": 25.6, "highest_NQR_line_MHz": 3.97}, "Bi3": {"Vzz_1e21_V_per_m2": 2.42, "asymmetry": 0.06, "Vzz_axis": "at 89° to its shortest bond (to Rh)", "isotope": "209Bi", "quadrupole_coupling_size_MHz": 24.7, "highest_NQR_line_MHz": 4.11}, "Bi4": {"Vzz_1e21_V_per_m2": 3.43, "asymmetry": 0.58, "Vzz_axis": "towards a neighbouring Rh", "isotope": "209Bi", "quadrupole_coupling_size_MHz": 35.0, "highest_NQR_line_MHz": 5.67}, "Sb1": {"Vzz_1e21_V_per_m2": -0.54, "asymmetry": 0.92, "isotope": "121Sb", "quadrupole_coupling_size_MHz": 7.15, "highest_NQR_line_MHz": 1.92}, "Sb2": {"Vzz_1e21_V_per_m2": -1.21, "asymmetry": 0.02, "isotope": "121Sb", "quadrupole_coupling_size_MHz": 15.9, "highest_NQR_line_MHz": 4.78}, "Sb3": {"Vzz_1e21_V_per_m2": 1.26, "asymmetry": 0.48, "isotope": "121Sb", "quadrupole_coupling_size_MHz": 16.6, "highest_NQR_line_MHz": 4.78}, "Sb4": {"Vzz_1e21_V_per_m2": 0.87, "asymmetry": 0.31, "isotope": "121Sb", "quadrupole_coupling_size_MHz": 11.5, "highest_NQR_line_MHz": 3.38}}}, "ground_state": {"method": "r²SCAN", "program": "dft", "energy_above_hull_meV_per_atom": 1, "magnetic_order": "none"}, "notes_on_the_results": {"notes": ["By Löwdin's projections, Bi2's p orbital along the axis of Vzz holds 1.20 electrons, and the two across it 1.21 each on average; Bi3's p orbital along the axis of Vzz holds 1.21 electrons, and the two across it 1.21 each on average; Bi4's p orbital along the axis of Vzz holds 1.21 electrons, and the two across it 1.21 each on average. These counts move charge from anions to cations, so they compare only between sites with like neighbours, and to about 0.03 electron. In our tests an imbalance of under 0.2 electron followed the gradient poorly.", "Where the asymmetry is near 1, Vzz's sign and axis say little.", "The remaining notes are on the crystal's structure and ground state.", "Without spin–orbit coupling, a narrow gap in r²SCAN of a compound of Sb, Te, Hg or Tl can be too wide as well as too narrow."]}, "run_times": {"this_property": ["r²SCAN single point with electric field gradients (24 atoms, 84 k-points, 800 eV cutoff): 2.7 min on 16 vCPUs (AMD EPYC).", "r²SCAN single point (24 atoms, 84 k-points): 74 s on 16 vCPUs (AMD EPYC).", "Together these used 63 vCPU-minutes."]}}